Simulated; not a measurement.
{"formula": "Sr2YGaS5", "space_group": "Cmc2_1", "property": "phonon spectrum", "method": {"name": "harmonic phonons by finite displacements in r²SCAN", "program": "The DFT code for the forces and phonopy 4.13 for the dynamical matrices, with our own scripts for the force constants, their interpolation and the sums", "known_error": "In our tests of r²SCAN on insulators without moments, the highest optical frequency at Γ, without any longitudinal shift, was typically 1.3% from the measured one (91 crystals) and the entropy at 298 K 1.2% (62), with nine in ten within about 6 and 4%, but one soft polar mode was 30% too low. Those tests had phonopy's usual interpolation, and not this one, which hasn't been tested against measurement. It's least sure for the softest sound waves, which it can make too stiff or too soft, and so for the displacements, above all in layers, chains or molecules."}, "notes": ["The force constants are from frozen waves at 6 distinct wavevectors, on a superlattice that is at least 7 Å across.", "The LO–TO splitting is from Born charges and ε∞ found by perturbation theory with r²SCAN.", "The optical frequencies at Γ are without the shift of the longitudinal modes.", "On a superlattice under 10 Å across the displacements may be off by 5% or more, since it has few of the long waves on which they rest.", "The sums over the modes are given whether or not the crystal survives to each temperature, and leave out anharmonicity and thermal expansion.", "An instability between the calculated wavevectors could be missed, as could a weak one to a uniform strain.", "The Debye temperature is that of a Debye spectrum with the same mean frequency, and can lie far from the usual one, which rests on the sound waves.", "Wavevectors q are in the reciprocal axes of the conventional cell. After ≡ comes the shortest equivalent one.", "The remaining notes are on the crystal's structure and ground state.", "The gap in r²SCAN is typically 20 to 30% too narrow, by our tests."], "values": {"has_imaginary_modes": false, "highest_frequency_cm-1": 406, "optical_frequencies_at_gamma_cm-1": [51, 61, 61, 67, 78, 79, 82, 84, 86, 92, 95, 99, 103, 104, 107, 114, 116, 124, 125, 150, 156, 174, 174, 176, 177, 192, 194, 194, 197, 197, 198, 216, 216, 225, 227, 236, 236, 265, 265, 268, 273, 274, 288, 291, 294, 300, 303, 315, 327, 387, 403], "highest_longitudinal_frequency_at_gamma_cm-1": 406, "frequencies_at_zone_boundary_cm-1": {"q = (1, 0, 0) ≡ (0, 1, 0)": [32, 40, 50, 52, 52, 60, 69, 72, 72, 81, 83, 87, 90, 90, 97, 100, 105, 108, 119, 120, 128, 128, 148, 161, 172, 173, 174, 178, 192, 193, 196, 197, 198, 200, 218, 226, 226, 236, 236, 250, 260, 271, 273, 274, 275, 284, 300, 301, 304, 309, 322, 342, 387, 405], "q = (0, 0, 1/2)": [32, 32, 41, 41, 55, 55, 72, 72, 81, 81, 81, 81, 96, 96, 97, 97, 104, 104, 122, 122, 130, 130, 150, 150, 175, 175, 176, 176, 193, 193, 197, 197, 197, 197, 216, 216, 236, 236, 239, 239, 266, 266, 273, 273, 285, 285, 293, 293, 306, 306, 326, 326, 401, 401], "q = (1, 0, 1/2) ≡ (0, 1, 1/2)": [36, 36, 53, 53, 60, 60, 64, 64, 77, 77, 85, 85, 98, 98, 101, 101, 105, 105, 113, 113, 129, 129, 151, 151, 173, 173, 176, 176, 192, 192, 197, 197, 198, 198, 221, 221, 236, 236, 240, 240, 268, 268, 273, 273, 278, 278, 299, 299, 306, 306, 331, 331, 399, 399], "q = (1/2, 1/2, 0)": [68, 69, 76, 77, 90, 92, 99, 100, 102, 103, 107, 108, 111, 114, 115, 117, 132, 145, 146, 153, 156, 156, 159, 164, 176, 178, 180, 183, 193, 198, 212, 212, 224, 226, 232, 234, 239, 241, 246, 246, 261, 263, 265, 266, 282, 283, 288, 290, 300, 302, 311, 314, 378, 381], "q = (1/2, 1/2, 1/2)": [69, 69, 76, 76, 92, 92, 100, 100, 101, 101, 109, 109, 111, 111, 115, 115, 134, 134, 153, 153, 156, 156, 164, 164, 177, 177, 180, 180, 195, 195, 213, 213, 226, 226, 234, 234, 239, 239, 245, 245, 262, 262, 266, 266, 282, 282, 289, 289, 300, 300, 313, 313, 380, 380]}, "dispersion_cm-1": {"(ζ, 0, 0)": {"ζ = 0": [0, 0, 0, 51, 61, 61, 67, 78, 79, 82, 84, 87, 92, 95, 99, 103, 104, 107, 114, 116, 124, 125, 151, 156, 174, 174, 176, 177, 192, 194, 194, 197, 198, 215, 217, 220, 225, 227, 236, 262, 265, 265, 268, 274, 288, 291, 294, 300, 303, 315, 327, 334, 387, 403], "ζ = 1/2*": [68, 69, 76, 77, 89, 93, 97, 101, 102, 104, 106, 107, 111, 114, 114, 117, 133, 145, 145, 155, 155, 158, 158, 163, 176, 178, 181, 182, 193, 198, 212, 212, 224, 226, 232, 235, 239, 243, 243, 246, 262, 263, 265, 267, 282, 283, 288, 289, 301, 301, 311, 314, 378, 381], "ζ = 1": [32, 40, 50, 52, 52, 60, 69, 72, 72, 81, 83, 87, 90, 90, 97, 100, 105, 108, 119, 120, 128, 128, 148, 161, 172, 173, 174, 178, 192, 193, 196, 197, 198, 200, 218, 226, 226, 236, 236, 250, 260, 271, 273, 274, 275, 284, 300, 301, 304, 309, 322, 342, 387, 405]}, "(0, ζ, 0)": {"ζ = 0": [0, 0, 0, 51, 61, 61, 67, 78, 82, 84, 86, 86, 92, 95, 99, 103, 105, 107, 116, 118, 124, 126, 151, 158, 174, 176, 177, 178, 192, 194, 194, 197, 197, 199, 215, 224, 225, 236, 236, 252, 265, 268, 273, 274, 278, 288, 294, 300, 303, 310, 315, 343, 387, 406], "ζ = 1/2*": [22, 27, 36, 51, 52, 64, 67, 74, 80, 80, 86, 87, 89, 98, 99, 102, 104, 108, 111, 124, 126, 127, 148, 160, 174, 174, 176, 177, 192, 193, 196, 197, 197, 199, 217, 224, 226, 236, 237, 251, 262, 269, 273, 274, 278, 285, 298, 301, 303, 310, 318, 342, 387, 406], "ζ = 1": [32, 40, 50, 52, 52, 60, 69, 72, 72, 81, 83, 87, 90, 90, 97, 100, 105, 108, 119, 120, 128, 128, 148, 161, 172, 173, 174, 178, 192, 193, 196, 197, 198, 200, 218, 226, 226, 236, 236, 250, 260, 271, 273, 274, 275, 284, 300, 301, 304, 309, 322, 342, 387, 405]}, "(0, 0, ζ)": {"ζ = 0": [0, 0, 0, 54, 61, 62, 67, 78, 79, 82, 84, 86, 92, 99, 100, 103, 104, 107, 114, 118, 125, 129, 151, 156, 174, 174, 177, 177, 192, 194, 196, 197, 197, 198, 217, 217, 227, 236, 236, 248, 265, 265, 273, 274, 284, 288, 291, 294, 303, 311, 323, 327, 399, 403], "ζ = 1/4*": [17, 22, 28, 47, 58, 64, 68, 74, 79, 83, 85, 88, 89, 98, 100, 100, 102, 106, 119, 120, 127, 130, 150, 154, 174, 175, 176, 177, 192, 193, 196, 197, 197, 198, 216, 217, 231, 236, 236, 246, 265, 265, 273, 274, 284, 287, 292, 294, 304, 309, 324, 327, 400, 403], "ζ = 1/2": [32, 32, 41, 41, 55, 55, 72, 72, 81, 81, 81, 81, 96, 96, 97, 97, 104, 104, 122, 122, 130, 130, 150, 150, 175, 175, 176, 176, 193, 193, 197, 197, 197, 197, 216, 216, 236, 236, 239, 239, 266, 266, 273, 273, 285, 285, 293, 293, 306, 306, 326, 326, 401, 401]}}, "density_of_states": {"bin_width_cm-1": 25, "percent_of_modes": [0, 2, 7, 11, 12, 8, 7, 9, 8, 8, 8, 8, 6, 1, 0, 3, 0]}, "mean_frequency_cm-1": 187, "mean_frequency_by_element_cm-1": {"Sr": 109, "Y": 152, "Ga": 175, "S": 227}, "debye_temperature_of_the_mean_frequency_K": 358, "widest_gap_cm-1": 35, "branch_groups": [{"branches": 52, "range_cm-1": [0, 343], "kinetic_energy_percent": {"S": 55, "Sr": 23, "Y": 12, "Ga": 10}}, {"branches": 2, "range_cm-1": [378, 406], "kinetic_energy_percent": {"S": 71, "Ga": 29}}], "zero_point_energy_meV_per_atom": 34.7, "vibrational_free_energy_meV_per_atom": {"50 K": 34, "100 K": 31, "200 K": 13, "298 K": -15, "600 K": -143, "1000 K": -373}, "vibrational_entropy_J_per_K_mol_atoms": {"50 K": 3.2, "100 K": 10.4, "200 K": 22.9, "298 K": 31.8, "600 K": 48.5, "1000 K": 61.1}, "isochoric_heat_capacity_J_per_K_mol_atoms": {"50 K": 6.5, "100 K": 14.5, "200 K": 21.1, "298 K": 23.0, "600 K": 24.4, "1000 K": 24.8}, "isochoric_specific_heat_at_298_K_J_per_g_K": 0.42, "mean_on_site_force_constant_N_per_m": {"Sr": 71, "Y": 149, "Ga": 171, "S": 108}, "rms_displacement_along_one_axis_at_298_K_Å": {"Sr": 0.107, "Y": 0.089, "Ga": 0.096, "S": 0.097}, "rms_displacement_along_one_axis_at_0_K_Å": {"Sr": 0.045, "Y": 0.04, "Ga": 0.044, "S": 0.053}, "rms_displacement_by_axis_at_298_K_Å": {"Sr": {"a": 0.087, "b": 0.122, "c": 0.109}, "Y": {"a": 0.078, "b": 0.094, "c": 0.095}, "Ga": {"a": 0.088, "b": 0.101, "c": 0.099}, "S": {"a": 0.09, "b": 0.102, "c": 0.099}}}, "structure": {"cell": {"a": 3.94, "b": 17.787, "c": 12.364}, "sites": [["Sr", "4a", 0, 0.1158, 0], ["Sr", "4a", 0, 0.126, 0.3568], ["Y", "4a", 0, 0.2069, 0.6545], ["Ga", "4a", 0, 0.4439, 0.2515], ["S", "4a", 0, 0.0438, 0.6482], ["S", "4a", 0, 0.2935, 0.0069], ["S", "4a", 0, 0.319, 0.3097], ["S", "4a", 0, 0.3542, 0.6755], ["S", "4a", 0, 0.4975, 0.9094]], "relaxed_in": "r²SCAN", "starting_structure": "a calculated one from the Alexandria database"}, "ground_state": {"method": "r²SCAN", "program": "dft", "energy_above_hull_meV_per_atom": 19, "magnetic_order": "none"}, "notes_on_the_results": {"notes": ["For the interpolation, each force constant, apart from the dipoles' part, which is summed by Ewald's method, is shared among its pair's periodic images, with weights that fall as the seventh power of their distance, and the shares are then adjusted to meet Born and Huang's conditions of rotational invariance and zero stress. That leaves the modes at the superlattice's own wavevectors as they were calculated.", "The zone's boundary is listed only where a wave doubles the cell. The softest mode there has 51% of its kinetic energy on Sr, 23% on S and 23% on Y, and moves the atoms mostly along c. Sr moves furthest.", "The dispersion's lines are in the reciprocal axes of the conventional cell, and run from Γ up to the wave that doubles the primitive cell. A point with * is interpolated, which is least sure for the lowest branches, and can make a real mode imaginary, or an imaginary one real. At ζ = 0 the longitudinal modes have their shift for that direction. On a superlattice under 10 Å across, a low mode with * can be off by half or more, as one was in our test of HfVGe."]}, "run_times": {"this_property": ["r²SCAN single point (18 atoms, 80 k-points): 46 s on 4 vCPUs (AMD EPYC).", "r²SCAN single point, 144 runs: from 12 s (18 atoms, 80 k-points) to 71 s (36 atoms, 40 k-points) on 16 vCPUs, summing to 78 min.", "r²SCAN DFPT permittivity and Born charges with their ground state (18 atoms, 40 k-points, further k-points of its own for the field's response): 42 s on 16 vCPUs (AMD EPYC).", "phonopy, phonon spectrum and thermal properties from given force constants (18 atoms): 5 s on 4 vCPUs (AMD EPYC).", "phonopy, phonon spectrum and thermal properties from given force constants (18 atoms): 19 s on 1 vCPU (Intel Xeon).", "phonopy, phonon density of states from given force constants (18 atoms): 5 s on 1 vCPU (Intel Xeon).", "phonopy, phonon dispersion from given force constants (18 atoms): 1 s on 1 vCPU (Intel Xeon).", "Together these used 21 vCPU-hours."]}}